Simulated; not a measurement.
{"formula": "TiPd3In", "space_group": "C2/m", "property": "relaxed structure and formation energy", "method": {"name": "r²SCAN", "program": "dft", "known_error": "On alloys and other crystals with few anions or none in our tests, it missed measured formation enthalpies by 0.05 eV per atom and volumes by 1.5% on average. Its competing phases and elements may have used any of our builds. Put on one zero, their energies agreed within 0.13 meV per atom in nine of ten, but about one magnetic run in fifty ended in another state."}, "notes": ["A learned potential took the relaxation's first steps, and DFT finished it. No distortion of lower symmetry was looked for, except any that an order of spins or orbitals brings, so the crystal may be unstable against one.", "The hull is built from a list of measured and predicted phases of these elements, in the same method. Most of those were relaxed by a learned potential and then loosely by DFT, which in a few left the potential's cell as it was.", "In our tests the cohesive energies of 22 transition metals missed by 0.4 eV per atom on average, and a compound carries its elements' errors in proportion.", "The states at the Fermi level are averaged over about 0.1 eV.", "A label such as Pd1 counts that element's sites, in the structure's order.", "The formation energy is relative to ω-Ti (lower in r²SCAN than its usual form), fcc Pd (ferromagnetic in r²SCAN, unlike the real metal; the moments lower that metal by about 10 meV per Pd atom) and tetragonal In."], "values": {"formation_energy_eV_per_atom": -0.602, "energy_above_hull_meV_per_atom": 24, "cohesive_energy_eV_per_atom": 4.48, "band_gap_eV": 0.0, "states_at_fermi_level_per_eV_per_atom": 0.37, "unenhanced_sommerfeld_coefficient_mJ_per_K2_per_mol_of_atoms": 0.88, "density_g_per_cm3": 9.98, "volume_Å3_per_atom": 16.03, "magnetic_order": "none", "dimensions_of_bonding": 3, "is_polar": false, "nearest_neighbours_Å": {"Ti–Pd": 2.62, "Pd–Pd": 2.71, "Pd–In": 2.74}, "neighbours": {"Ti": "9 Pd at 2.62 to 3.02 Å, 1 Ti at 2.92 Å and 2 In at 3.01 Å [cuboctahedron]", "Pd1": "5 In (2 at 2.74, 1 at 2.76 and 2 at 2.90 Å), 1 Ti at 2.82 Å and 6 Pd at 2.86 to 3.18 Å [cuboctahedron]", "Pd2": "3 Ti (2 at 2.62 and 1 at 3.02 Å), 3 In (2 at 2.75 and 1 at 2.96 Å) and 6 Pd at 2.82 to 3.18 Å [cuboctahedron]", "Pd3": "6 Pd at 2.71 to 2.85 Å, 5 Ti (3 at 2.74 and 2 at 2.79 Å) and 1 In at 2.90 Å [cuboctahedron]", "In": "9 Pd at 2.74 to 2.96 Å, 1 In at 2.97 Å and 2 Ti at 3.01 Å [cuboctahedron]"}, "lowest_mixture_of_other_formulas": [{"formula": "Pd2TiIn", "space_group": "Fm-3m", "share_of_atoms": 0.473, "formation_energy_eV_per_atom": -0.619, "structure_is_from": "the Materials Project"}, {"formula": "TiPd3", "space_group": "P6_3/mmc", "share_of_atoms": 0.327, "formation_energy_eV_per_atom": -0.658, "structure_is_from": "the Materials Project"}, {"formula": "Pd13In9", "space_group": "P-3m1", "share_of_atoms": 0.2, "formation_energy_eV_per_atom": -0.588, "structure_is_by_analogy": true}], "energy_above_that_mixture_meV_per_atom": 24}, "structure": {"cell": {"a": 8.847, "b": 3.841, "c": 9.443, "beta": 92.43}, "sites": [["Ti", "4i", 0.0688, 0, 0.143], ["Pd", "4i", 0.1451, 0, 0.4364], ["Pd", "4i", 0.2528, 0, 0.7624], ["Pd", "4i", 0.3584, 0, 0.0499], ["In", "4i", 0.4397, 0, 0.3507]], "relaxed_in": "r²SCAN", "before_relaxation": {"source": "a calculated one from the Alexandria database", "space_group": "C2/m", "cell": {"a": 8.895, "b": 3.894, "c": 9.497, "beta": 92.6}, "sites": [["Ti", "4i", 0.0684, 0, 0.1427], ["Pd", "4i", 0.1453, 0, 0.4364], ["Pd", "4i", 0.2528, 0, 0.7624], ["Pd", "4i", 0.3583, 0, 0.0494], ["In", "4i", 0.4403, 0, 0.3497]]}}, "notes_on_the_results": {"notes": ["Another structure of this formula, one from Alexandria in space group C2/c, lies 10 meV per atom below the crystal. That structure has a formation energy of −0.612 eV per atom and 15.9 Å³ per atom, and is listed with 10 atoms in its primitive cell. On its own mesh of k-points, that structure's gap is zero in r²SCAN.", "No lower state came from starting with parallel or opposed spins."]}, "run_times": {"relaxation_and_ground_state": ["The learned potential PET-MAD, first guess at the structure, which DFT may not use (10 atoms): 13 s on 4 vCPUs (AMD EPYC).", "r²SCAN single point, 2 runs (10 atoms): 15 s (192 k-points, light settings) and 18 s (72 k-points, spin-polarised) on 4 vCPUs (Intel Xeon).", "r²SCAN single point, 9 runs: from 7 s (10 atoms, 192 k-points, spin-polarised, light settings) to 24 s (20 atoms, 96 k-points, spin-polarised, light settings) on 16 vCPUs, summing to 2.0 min.", "r²SCAN relaxation (10 atoms, 240 k-points, 5 steps): 14 s on 16 vCPUs (Intel Xeon).", "r²SCAN single point with band energies (10 atoms, 300 k-points, bands at 390 k-points): 20 s on 16 vCPUs (AMD EPYC).", "Together these used 45 vCPU-minutes."]}}